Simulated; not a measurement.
{"formula": "Rb2EuF6", "space_group": "P-3m1", "property": "Bader charges", "method": {"name": "r²SCAN, with Bader's analysis of the density", "program": "our DFT code", "known_error": "In our tests on over 100 crystals, our DFT code's and VASP's mean charges of an element differed by 0.01 e in the median, and by about 0.3 e at most, in perchlorates, where our DFT code's match a calculation with all the electrons."}, "notes": ["A Bader charge is not an oxidation state: in a salt it's usually smaller, and in an alloy it also counts how the atoms share the space.", "Our own script averages the atoms' charges, and gives any maximum of the density on a bond between two like atoms of a non-metal or metalloid to those atoms.", "The remaining notes are on the crystal's structure and ground state.", "r²SCAN puts Eu's filled 4f levels too high, which narrows the gap of a compound of divalent Eu or closes it, and its volume can be 5% too small. It also binds trivalent Eu too weakly, by about 0.6 eV for each Eu atom beyond its usual error, in our test against measurement.", "Beside the open 4f shell of trivalent Ce, Eu or Yb, the gap in r²SCAN usually opens at the 4f levels, and was 4 to 8 times too narrow in our tests on five oxides.", "r²SCAN can choose the wrong magnetic order, or give one to a crystal that really has none."], "caution": "The crystal's structure or ground state is in some doubt; see the notes after the results.", "structure": {"cell": {"a": 6.323, "c": 4.665}, "sites": [["Rb", "2d", "1/3", "2/3", 0.2879], ["Eu", "1a", 0, 0, 0], ["F", "6i", 0.167, 0.833, 0.7656]], "relaxed_in": "r²SCAN", "starting_structure": "a calculated one from the Alexandria database"}, "values": {"mean_charges_e": {"Rb": 0.92, "Eu": 2.42, "F": -0.71}, "mean_basin_volumes_Å3": {"Rb": 25.1, "Eu": 13.8, "F": 16.2}}, "ground_state": {"method": "r²SCAN", "program": "our DFT code", "energy_above_hull_meV_per_atom": 20, "magnetic_order": "ferromagnetic", "kind_of_order_is_decided_in_this_method": false}, "notes_on_the_results": {"notes": ["The remaining notes are on the crystal's structure and ground state.", "The crystal lies 20 meV per atom above another structure of this formula, one built by analogy with a form of Rb₂TbF₆, in space group C2/c.", "Its Eu has a moment of about 6 μB, which marks it as trivalent, or nearly so. The real trivalent ion has no moment in its ground state, since its orbital moment, which is left out here, cancels its spin. r²SCAN also puts its one empty majority-spin 4f level at or just above the Fermi level, which closes any real gap or makes it far too narrow.", "The magnetic order is undecided, since the lowest states are too close to rank with confidence.", "A distortion to a lower symmetry strains the crystal by up to 1.5% and shifts atoms by up to 0.05 Å, which is averaged out in the structure that is given."]}, "run_times": {"this_property": ["Our DFT code, r²SCAN single point with Bader charges (9 atoms, 240 k-points, spin-polarised): 26 s on 16 vCPUs (Intel Xeon)."]}}